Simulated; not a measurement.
{"formula": "Co3OF5", "space_group": "P-1", "property": "orbital make-up of the electronic states", "method": {"name": "r²SCAN+U (U = 2.3 eV on Co), with Löwdin's projections of the states", "program": "our DFT code", "known_error": "In our tests on eleven compounds of Cr to Ni, VASP's U, which acts on other orbitals than our DFT code's, gave the d states 1 to 9 points more of the valence edge, in one made the lowest empty state another band's, and moved the d states' centre up by up to 0.4 eV and the anion's p down by up to 0.6 in the five where those were compared, while another choice of orbitals often changes a share by 10 to 60% of itself."}, "notes": ["Our DFT code projects the states on free atoms' orbitals, made orthogonal by Löwdin's method, and our own script averages over energy, so counts and shares are approximate.", "A shell's centre is the mean energy of the middle 80% of its filled states, over all its element's atoms, and its marks are the means around their 10% and 90% points. Its count includes its share of the bonds, so a formally empty shell has one too.", "What a shell has below the lowest energy that is counted, as in the 2s bands of N, O and F, is left out, so its count can be short.", "Energies are from the valence-band top, and states are counted down to −12 eV. A shell may have gaps between its marks, so its centre is a mean and needn't be a level. Weight in a distant band can pull a mark far out, and the centre too.", "The U lowers the filled states of the shell that it acts on and raises the empty ones, so these figures depend on its size.", "The shares of the highest filled and the lowest empty state are means over any states that are degenerate with them. Those within 0.3 eV can differ, since a flatter band nearby can outweigh that state.", "The rest of the states lies in shells that aren't named, such as most elements' outer s, or in no orbital, as between the atoms. Most metals' empty p shells aren't projected on, so their neighbours' counts and shares take in part of that weight.", "The remaining notes are on the crystal's structure and ground state.", "In our tests on five chlorides and bromides, the gap in r²SCAN with a U was up to 1.5 eV too narrow. We have tested no fluoride, whose gap may be several eV too narrow.", "r²SCAN+U can choose the wrong magnetic order, or give one to a crystal that really has none."], "caution": "The crystal's structure or ground state is in some doubt; see the notes after the results.", "structure": {"cell": {"a": 4.669, "b": 5.596, "c": 7.786, "alpha": 87.65, "beta": 88.68, "gamma": 88.23}, "sites": [["Co", "1a", 0, 0, 0], ["Co", "1e", 0.5, 0.5, 0], ["Co", "2i", 0.0124, 0.3242, 0.6639], ["Co", "2i", 0.4706, 0.8538, 0.6782], ["O", "2i", 0.2045, 0.0337, 0.7697], ["F", "2i", 0.1958, 0.6992, 0.103], ["F", "2i", 0.2098, 0.3617, 0.4268], ["F", "2i", 0.3016, 0.2036, 0.1066], ["F", "2i", 0.3077, 0.5388, 0.7621], ["F", "2i", 0.307, 0.8685, 0.4364]], "relaxed_in": "r²SCAN+U (U = 2.3 eV on Co)", "starting_structure": "a calculated one from the Materials Project"}, "values": {"filled_shells": {"Co 3d": {"electrons_per_atom": 7.0, "centre_eV": -3.07, "lower_mark_eV": -6.5, "upper_mark_eV": -0.5}, "O 2p": {"electrons_per_atom": 5.0, "centre_eV": -2.81, "lower_mark_eV": -6.0, "upper_mark_eV": -0.8}, "F 2p": {"electrons_per_atom": 5.7, "centre_eV": -4.55, "lower_mark_eV": -6.5, "upper_mark_eV": -2.4}}, "shares_within_0.3_eV_of_the_valence_band_top_percent": {"Co 3d": 78, "O 2p": 11, "F 2p": 10, "the rest": 1}, "shares_within_0.3_eV_of_the_conduction_band_bottom_percent": {"Co 3d": 77, "O 2p": 17, "F 2p": 4, "the rest": 3}, "shares_of_the_highest_filled_state_percent": {"Co 3d": 70, "O 2p": 19, "F 2p": 10, "the rest": 1}, "shares_of_the_lowest_empty_state_percent": {"Co 3d": 82, "O 2p": 12, "F 2p": 3, "the rest": 3}, "other_spins_edge_below_the_valence_band_top_eV": 0.11, "other_spins_edge_above_the_conduction_band_bottom_eV": 2.18, "top_and_bottom_have_opposite_spins": true}, "ground_state": {"method": "r²SCAN+U", "program": "our DFT code", "energy_above_hull_meV_per_atom": 49, "magnetic_order": "ferrimagnetic"}, "notes_on_the_results": {"notes": ["The remaining notes are on the crystal's structure and ground state.", "Another structure of this formula, one from the Materials Project in space group Pmn2_1, lies 6 meV per atom below the crystal.", "The electrons with a U may settle in several states, and this is the lowest that a search found in this cell."]}, "run_times": {"this_property": ["Our DFT code, r²SCAN+U single point with density of states (18 atoms, 120 k-points, 840-point k-mesh for the density of states, spin-polarised): 2.2 min on 16 vCPUs (AMD EPYC)."]}}